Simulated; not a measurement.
{"fragment": "MoCp(NH)", "formula": "MoC5H6N", "abbreviations": {"Cp": "cyclopentadienyl, C5H5"}, "face": "β-Mo₂N(001)", "about": "Part of a network of reactions for the thermal atomic layer deposition of Mo2N on itself. The slab was cut from the crystal at rev-vdW-DF2's lattice (a = 4.244, c = 7.987 Å), and is 10.3 Å thick, with its lowest 67% of atoms held and Mo and N outermost. In rev-vdW-DF2 it had the lowest surface energy of 12 endings with the film's own formula, of 8 low-index faces that aren't polar, each in its smallest cell. In rev-vdW-DF2's tests of this slab with Cl, CO and an adatom, a finer k-mesh than the energies' moved an energy of adsorption by up to 0.03 eV (1.3%), a wider cell (where the site was the same) by 0.01 eV (0.4%), and more held layers by 0.01 eV (0.6%), where the percentages are of those energies' mean size. In rev-vdW-DF2 3.5% of the bulk crystal's phonon modes are imaginary, down to 125i cm⁻¹, so it may distort, though this slab didn't. By that functional's static energies this ending would take up more N wherever the film is stable, so a lone fragment here binds to a face that would probably be partly covered. Vibrations are taken on a rigid slab, so by the reduced mass the stretch of a bond to one of its N, other than H's, can be a quarter or more too low. The film is taken to be this form of the crystal, though it may grow in another, or be amorphous.", "method": "Plane-wave PAW DFT. rev-vdW-DF2 made the structures and vibrations, from starts that learned potentials proposed, and r²SCAN+rVV10, optB88-vdW and RPBE are single points on those structures. optB88-vdW is close kin to rev-vdW-DF2, so their agreement shows little, and RPBE has no dispersion, so it binds large fragments too weakly. A star marks what is adsorbed. Each fragment is alone in its cell on a clean face, where a film that grows is crowded and rough. Energies are electronic, with no zero-point energy unless they say so. The slab is Mo72N36, with its lowest 72 atoms held, in a cell of 1.08 nm² by 27.5 Å, with a dipole correction. Its k-mesh is 2×2 shifted for structures and 3×3 shifted for energies, which are extrapolated from a Gaussian smearing of 0.2 eV. Each energy had a search for lower electronic states. rev-vdW-DF2's also tested for a magnet, and the other methods have spin only where it found one. Free molecules and solids were relaxed in rev-vdW-DF2 too, in cells and meshes of their own, and each method has one cutoff for them and the slab. Atoms count as bonded within 1.22 times the sum of their covalent radii plus 0.1 Å, and hollows of different stacking aren't told apart. Wavenumbers are with the slab held still, so by the reduced mass the stretch of a bond to one of its atoms is too low, by up to about half where that atom is much the lighter.", "search": "The learned potential PET-MAD relaxed 112 starts, which were made by docking it at random sites. It then tried 96 changes to the lowest. Another learned potential relaxed 144 more starts. DFT relaxed 5 of the proposed structures.", "known_errors": ["Against 9 binding energies of H, O and small molecules on Ru, Rh and Ir, derived from measurements, the mean absolute error was 0.33 eV (29% of the mean size) in rev-vdW-DF2, 0.49 (43%) in r²SCAN+rVV10, 0.33 (29%) in optB88-vdW and 0.29 (25%) in RPBE. In rev-vdW-DF2, all of them were too strong. RPBE's error is mostly that of NH₃ and two alkanes, which it binds too weakly or not at all. In rev-vdW-DF2, 7 differences between them of over 0.2 eV (0.61 on average) were 25% off, and 100% had the right sign. So rev-vdW-DF2 missed our pass mark (0.2 eV and 25%, with differences under 50% off and 85% right in sign). Trends between faces are barely tested. No measured case had a halogen, a precursor or a large ligand, or was on Mo or a compound.", "In all 26 whole reactions that were checked against tabulated enthalpies (of metal halides, carbonyls and RuO₄), all four methods put the way from the gaseous precursor to the film too far uphill, by a mean 1.6 to 1.9 eV a molecule (47% to 57% of the mean size). Their spread doesn't show this error, and how it's shared among the steps is unknown.", "A random 75 early fragments were searched again, about three times as hard and from another seed. In rev-vdW-DF2 that found a state over 0.1 eV lower (3% of a mean formation energy) in 6 of them, by at most 0.8 eV. The larger ones among them had had about 50 to 65 starts on PET-MAD, where later ones have 112."], "first_starts_that_became_something_else_on_PET-MAD": {"Mo(cyclo[CCHCHCHCH])(NH)* + H*": 2, "MoHCpN*": 1, "Mo([CH]1[CH][CH]2[CH][NH]2[CH]1)*": 1}, "formation_energy_eV": {"reaction": "Mo(solid) + 5 CH4(g) + NH3(g) → MoCp(NH)* + 8.5 H2(g)", "rev-vdW-DF2": 3.71, "r²SCAN+rVV10": 4.24, "optB88-vdW": 3.57, "RPBE": 5.62, "range": "2.05 eV, 48% of their mean size (0.67 eV without RPBE)", "signs": "agree"}, "in_rev-vdW-DF2": {"bonded": "Mo to 4 Mo and 1 N; N to 2 Mo", "bonds_to_the_slab_Å": {"Mo1–N(s)": [2.03], "Mo1–Mo(s)": [2.69, 2.75, 3.03, 3.08], "N12–Mo(s)": [2.14, 2.17]}, "own_bonds_Å": {"Mo1–C2": 2.35, "Mo1–C4": 2.32, "C2–C4": 1.42, "Mo1–C6": 2.32, "C4–C6": 1.43, "Mo1–C8": 2.33, "C6–C8": 1.43, "Mo1–C10": 2.34, "C2–C10": 1.42, "C8–C10": 1.43, "Mo1–N12": 2.06}, "bader_charge_e": -0.37, "bader_charges_e": {"Mo1": 0.96, "C2": -0.13, "C4": -0.14, "C6": -0.15, "C8": -0.14, "C10": -0.13, "N12": -1.25}, "work_function_eV": {"clean": 4.15, "with_it": 3.63}, "d_band_centre_of_the_bonded_atoms_when_clean_eV": -0.3, "largest_move_of_a_slab_atom_Å": 0.39, "wavenumbers_cm-1": "42 43 67 153 160 188 313 344 360 368 435 569 583 587 752 769 780 784 803 804 825 853 872 988 991 1041 1047 1102 1239 1337 1356 1405 1408 3132 3134 3143 3150 3157 3386", "poses_and_their_eV_above_it_on_the_structures_mesh": [["Mo to 4 Mo and 1 N; N to 2 Mo", 0.0], ["Mo to 4 Mo; C to 1 Mo; H to 1 Mo; N to 1 Mo", 0.06], ["Mo to 4 Mo and 1 N; C to 1 Mo (×2); C to 2 Mo (×2); H to 1 Mo (×2); N to 2 Mo", 0.8]], "structure_Å": "Mo1 0.00 0.00 1.61; C2 0.20 0.03 3.95; H3 1.19 -0.04 4.41; C4 -0.44 1.22 3.54; H5 -0.06 2.23 3.64; C6 -1.70 0.87 2.94; H7 -2.45 1.57 2.60; C8 -1.81 -0.56 2.98; H9 -2.66 -1.15 2.66; C10 -0.62 -1.07 3.60; H11 -0.40 -2.12 3.75; N12 2.04 -0.10 1.33; H13 2.76 -0.14 2.06; Mo(s) 1.91 -1.47 -0.30; Mo(s) -1.17 1.47 -0.32; N(s) 0.33 -0.05 -0.39; Mo(s) 1.95 1.44 -0.20; Mo(s) -1.21 -1.65 -0.22"}, "run_times": ["a search for a fragment's poses with the learned potential PET-MAD (121 atoms): 1,044 s on 16 vCPUs (AMD EPYC).", "relaxations with a learned potential, and not DFT (121 atoms): 26 s on one shared H100.", "rev-vdW-DF2 relaxation of a slab, 6 runs (108 to 121 atoms): 56 to 1,257 s each on 16 vCPUs (AMD EPYC, Intel Xeon).", "rev-vdW-DF2 single point on a slab, with a search for lower electronic states, 4 runs (108 to 121 atoms): 31 to 1,487 s each on 16 vCPUs (AMD EPYC, Intel Xeon).", "r²SCAN+rVV10 single point on a slab, with a search for lower electronic states, 2 runs (108 to 121 atoms): 227 to 807 s each on 16 vCPUs (AMD EPYC, Intel Xeon).", "optB88-vdW single point on a slab, with a search for lower electronic states, 2 runs (108 to 121 atoms): 95 to 154 s each on 16 vCPUs (Intel Xeon).", "RPBE single point on a slab, with a search for lower electronic states, 2 runs (108 to 121 atoms): 122 to 331 s each on 16 vCPUs (Intel Xeon).", "rev-vdW-DF2 force constants of an adsorbate by finite differences in the DFT code, 3 runs (121 atoms): 640 to 1,098 s each on 16 vCPUs (AMD EPYC, Intel Xeon)."]}